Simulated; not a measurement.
{"formula": "NaFeNbSe3", "space_group": "P2_1/m", "property": "band gap", "method": {"name": "HSE06, without phonons or spin–orbit coupling", "program": "dft", "known_error": "In our tests on 44 magnetic insulators of 3d metals, HSE06 missed the measured gap, mostly an edge of absorption, by 0.7 eV on average, and was usually too wide."}, "notes": ["Whether the gap is direct is judged in the zone of the magnetic cell, which is twice as large as the crystal's primitive cell and folds its bands.", "HSE06 can open a false gap in a magnetic chalcogenide, pnictide or intermetallic compound of V, Cr, Fe, Co or Ni that is really a metal, or make a real gap far too wide: in one of our tests three times the measured one.", "The remaining notes are on the crystal's structure and ground state.", "r²SCAN's large moments can open a gap in a chalcogenide or pnictide of Fe, Co or Ni that is really a metal, as FeSe is, though a real gap may also be over twice as wide.", "r²SCAN can choose the wrong magnetic order, or give one to a crystal that really has none.", "r²SCAN puts the magnetic metals Cr, Fe and Co too low in energy beside many of their compounds, so this crystal's energy above the hull may be too high."], "caution": "The crystal's structure or ground state is in some doubt; see the notes after the results.", "structure": {"cell": {"a": 7.805, "b": 3.641, "c": 9.536, "beta": 111.35}, "sites": [["Na", "2e", 0.2362, 0.25, 0.2201], ["Fe", "2e", 0.4177, 0.25, 0.8985], ["Nb", "2e", 0.7938, 0.25, 0.3178], ["Se", "2e", 0.427, 0.25, 0.6497], ["Se", "2e", 0.7602, 0.25, 0.0369], ["Se", "2e", 0.938, 0.25, 0.6275]], "relaxed_in": "r²SCAN", "starting_structure": "a calculated one from the Open Quantum Materials Database"}, "values": {"band_gap_eV": 0.84, "gap_type": "indirect", "least_direct_gap_eV": 0.93}, "ground_state": {"method": "r²SCAN", "program": "dft", "energy_above_hull_meV_per_atom": 21, "band_gap_eV": 0.38, "magnetic_order": "antiferromagnetic", "kind_of_order_is_decided_in_this_method": false}, "notes_on_the_results": {"notes": ["The remaining notes are on the crystal's structure and ground state.", "The magnetic order is undecided, since the lowest states are too close to rank with confidence.", "The gap depends on the order: in r²SCAN and on the same k-points, another state, with a net moment of 2.0 μB per formula unit, has no gap."]}, "run_times": {"this_property": ["HSE06 single point with band energies, 2 runs (24 atoms, 18 k-points, bands at 10 k-points, spin-polarised): 2.3 min each on 32 vCPUs (Intel Xeon).", "PBEsol+U single point, 5 runs (24 atoms, 6 k-points, spin-polarised): 16 to 32 s each on 4 vCPUs (Intel Xeon), summing to 1.8 min.", "PBEsol+U search for the lowest filling of the orbitals (24 atoms, 6 k-points, spin-polarised, light settings): 14 min on 4 vCPUs (Intel Xeon).", "Together these used 3.5 vCPU-hours."]}}